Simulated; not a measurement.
{"formula": "Hf3O3N2", "space_group": "Cmc2_1", "property": "relaxed structure and formation energy", "method": {"name": "r²SCAN", "program": "dft", "known_error": "On oxides and halides in our tests, it missed measured formation enthalpies by 0.07 eV per atom and volumes by 1% on average. Its competing phases and elements may have used one too. Put on one zero, their energies agreed within 0.13 meV per atom in nine of ten, but about one magnetic run in fifty ended in another state."}, "notes": ["A learned potential took the relaxation's first steps, and DFT finished it. No distortion of lower symmetry was looked for, except any that an order of spins or orbitals brings, so the crystal may be unstable against one.", "The values with spin–orbit coupling rest on a further run, with no atom moved. All the others leave it out.", "The hull is built from a list of measured and predicted phases of these elements, in the same method. Most of those were relaxed by a learned potential and then loosely by DFT, which in a few left the potential's cell as it was.", "In our tests the cohesive energies of 22 transition metals missed by 0.4 eV per atom on average, and a compound carries its elements' errors in proportion.", "A label such as Hf1 counts that element's sites, in the structure's order.", "The formation energy is relative to hcp Hf, O₂ molecules and N₂ molecules.", "The gap in r²SCAN is typically 20 to 30% too narrow, by our tests."], "values": {"formation_energy_eV_per_atom": -2.899, "energy_above_hull_meV_per_atom": 89, "cohesive_energy_eV_per_atom": 7.55, "band_gap_eV": 3.73, "gap_is_direct": false, "least_direct_gap_eV": 3.81, "density_g_per_cm3": 9.07, "volume_Å3_per_atom": 14.0, "magnetic_order": "none", "formation_energy_with_spin_orbit_eV_per_atom": -2.895, "band_gap_with_spin_orbit_eV": 3.71, "least_direct_gap_with_spin_orbit_eV": 3.76, "dimensions_of_bonding": 3, "is_polar": true, "nearest_neighbours_Å": {"Hf–N": 2.03, "Hf–O": 2.03}, "neighbours": {"Hf1": "3 O (1 at 2.03, 1 at 2.34 and 1 at 2.50 Å) and 3 N (1 at 2.03 and 2 at 2.12 Å)", "Hf2 and Hf3": "2 N at 2.03 to 2.22 Å and 4 O at 2.06 to 2.25 Å", "O1": "3 Hf (1 at 2.03, 1 at 2.06 and 1 at 2.14 Å)", "O2": "4 Hf (2 at 2.11, 1 at 2.24 and 1 at 2.50 Å)", "O3": "4 Hf (2 at 2.07, 1 at 2.25 and 1 at 2.34 Å)", "N1": "3 Hf (2 at 2.03 and 1 at 2.07 Å)", "N2": "4 Hf (2 at 2.12, 1 at 2.19 and 1 at 2.22 Å)"}, "shortest_distances_of_other_pairs_Å": {"Hf–Hf": 3.14}, "lowest_mixture_of_other_formulas": [{"formula": "Hf2ON2", "space_group": "P1", "share_of_atoms": 0.625, "formation_energy_eV_per_atom": -2.47, "structure_is_from": "the Materials Project"}, {"formula": "HfO2", "space_group": "P2_1/c", "share_of_atoms": 0.375, "formation_energy_eV_per_atom": -3.802, "structure_is_from": "the Materials Project"}], "energy_above_that_mixture_meV_per_atom": 71}, "structure": {"cell": {"a": 3.939, "b": 10.621, "c": 10.708}, "sites": [["Hf", "4a", 0, 0.1362, 0], ["Hf", "4a", 0, 0.1363, 0.3851], ["Hf", "4a", 0, 0.1847, 0.6949], ["O", "4a", 0, 0.0438, 0.5631], ["O", "4a", 0, 0.2455, 0.2066], ["O", "4a", 0, 0.309, 0.8646], ["N", "4a", 0, 0.0475, 0.8316], ["N", "4a", 0, 0.294, 0.5213]], "relaxed_in": "r²SCAN", "before_relaxation": {"source": "a calculated one from the Alexandria database", "space_group": "Cmc2_1", "cell": {"a": 3.956, "b": 10.657, "c": 10.747}, "sites": [["Hf", "4a", 0, 0.1361, 0], ["Hf", "4a", 0, 0.1368, 0.3862], ["Hf", "4a", 0, 0.1847, 0.6955], ["O", "4a", 0, 0.0436, 0.5639], ["O", "4a", 0, 0.2462, 0.2077], ["O", "4a", 0, 0.3095, 0.8648], ["N", "4a", 0, 0.0474, 0.8322], ["N", "4a", 0, 0.2938, 0.5218]]}}, "notes_on_the_results": {"notes": ["Through its 3 O and 3 N, Hf1 shares edges with 6 Hf, and corners with 4 Hf (Hf–N/O–Hf 121 to 156°). Through their 4 O and 2 N, Hf2 and Hf3 each share edges with 6 Hf, and corners with 4 Hf (Hf–O/N–Hf 121 to 156°).", "The crystal lies 89 meV per atom above another structure of this formula, one from our own calculations in space group Cmc2_1 too but with its atoms arranged differently. That structure has a formation energy of −2.988 eV per atom and 13.9 Å³ per atom, and is listed with 16 atoms in its primitive cell. On its own mesh of k-points, that structure's gap is 3.7 eV in r²SCAN.", "No moments survive from a start with parallel spins.", "The band gap is indirect, from a point near k = (0.31, 1, 0) to the zone-boundary point k = (0, 1, 0). The least direct gap lies at a point near k = (0.51, 0, 0). Here k is in the reciprocal axes of the conventional cell."]}, "run_times": {"relaxation_and_ground_state": ["The learned potential PET-MAD, first guess at the structure, which DFT may not use (16 atoms): 16 s on 4 vCPUs (Intel Xeon).", "r²SCAN single point, 3 runs (16 atoms): from 15 s (24 k-points) to 38 s (180 k-points) on 4 vCPUs, summing to 79 s.", "r²SCAN relaxation (16 atoms, 48 k-points, 5 steps): 31 s on 4 vCPUs (AMD EPYC).", "r²SCAN single point with band energies (16 atoms, 48 k-points, bands at 83 k-points): 16 s on 16 vCPUs (AMD EPYC).", "r²SCAN single point with band energies (16 atoms, 48 k-points, bands at 32 k-points): 31 s on 4 vCPUs (AMD EPYC).", "r²SCAN+SOC single point with band energies (16 atoms, 24 k-points, bands at 12 k-points): 23 s on 16 vCPUs (AMD EPYC).", "Together these used 21 vCPU-minutes."]}}